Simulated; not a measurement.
{"material": "amorphous TiZnO₃ on GaN", "family": "amorphous insulators on GaN and silicon carbide", "design": {"channel": "GaN", "host": "Ti", "guest": "Zn", "share": 0.5, "nitrogen": 0}, "what": "one periodic stack of amorphous TiZnO₃ and GaN(0001), with two interfaces", "formula": "Ga120Ti24Zn24H18N120O81", "method": "Quenched from the melt with the learned potential PET-MAD, and partly relaxed in r²SCAN with the channel's inner planes held. The barriers use this stack's line-up, HSE06 edges for the channel, and dielectric-dependent PBE0 edges for the vibrating glass. The channel is two mirrored halves, whose backs are capped with hydrogen and face each other across a gap.", "check_against_measurements": {"summary": "Barriers for holes were compared with 18 photoemission values from three groups, mostly of simple oxides on GaN. A change of insulator within one group's values was 0.63 eV off, against 1.03 eV for predicting no change, but among the metal oxides alone it was hardly better than predicting no change. Barriers for electrons failed the same check (1.6 eV off, no better than no change), and oxynitrides, the interface's own dipole and the other properties are unchecked.", "properties": {"barrier for holes": {"bar": "missed, with an error in a change of 0.63 eV, where 0.5 was allowed and predicting no change gives 1.03", "least_change_taken_as_resolved": "0.65 eV"}}, "failed": {"barrier for electrons": "an error in a change of 1.63 eV, against a bar of 0.50 and 1.60 for predicting no change"}}, "known_limit": "Against 12 measured cases on GaN and SiC, ten of this method's conduction edges were within about 0.8 eV, as often high as low. MgO's was about 3 eV too low, and that of an oxide of Al and Ti 1.5 eV too high. So a change in the barrier for electrons between insulators was no better than predicting none.", "caveats": ["By our own rule, a cell is partly crystallised if its cations' strongest Bragg peak is over half a perfect crystal's. Glassy ones have 0.15 to 0.4 of it, and some lie between.", "The hybrid's gaps of these glasses can miss those of real films by about 2 eV either way. Silica's is 9.9 eV against a measured 8.9 (Afanas'ev and Stesmans, 2000), and MgO's barriers on GaN are 2.3 eV for holes and 0.1 for electrons, against a measured 1.2 and 2.8 (Supardan and colleagues, 2019)."], "against_photoemission": "This very pair wasn't compared. In the check's TiO₂ on GaN, the insulator's conduction edge over the channel's valence edge is 0.53 eV above one group's measured value, and the barrier for holes is 0.34 eV above one group's measured value. In the check's ZnO on GaN, the barrier for holes is 0.71 eV below one group's measured value. This design may miss by another amount.", "quench_ps": 13.8, "partly_crystallised": false, "strongest_bragg_peak_of_the_cations": 0.229, "barriers_ev": {"electrons": 0.74, "holes": 0.986}, "r2scan_gap_at_one_k_point_ev": 2.032, "largest_force_left_ev_angstrom": 0.028, "structure_from_learned_potential": {"lattice_angstrom": [[9.567, 5.524, 0.0], [-9.567, 5.524, 0.0], [0.0, 0.0, 46.372]], "sites_fractional": [["Ga", 0.9988, 0.5043, 0.6055], ["Ga", 0.1635, 0.8381, 0.6056], ["Ga", 0.9998, 0.003, 0.6053], ["Ga", 0.1707, 0.3406, 0.6065], ["Ga", 0.3363, 0.6712, 0.6043], ["Ga", 0.3336, 0.1689, 0.6057], ["Ga", 0.4995, 0.5033, 0.6055], ["Ga", 0.6672, 0.8337, 0.605], ["Ga", 0.5015, 0.0049, 0.6046], ["Ga", 0.6673, 0.3393, 0.6047], ["Ga", 0.8333, 0.6694, 0.6043], ["Ga", 0.8319, 0.1676, 0.6049], ["N", 0.1677, 0.6715, 0.5924], ["N", 0.3327, 0.0013, 0.5912], ["N", 0.1666, 0.1714, 0.5922], ["N", 0.334, 0.5024, 0.5909], ["N", 0.5025, 0.8377, 0.5912], ["N", 0.4994, 0.3373, 0.5913], ["N", 0.6656, 0.6674, 0.5911], ["N", 0.8328, 0.0014, 0.5913], ["N", 0.6682, 0.1721, 0.591], ["N", 0.8341, 0.504, 0.5904], ["N", 0.998, 0.8366, 0.5909], ["N", 0.0014, 0.337, 0.5926], ["Ga", 0.1667, 0.6675, 0.5496], ["Ga", 0.3332, 0.0002, 0.5493], ["Ga", 0.1669, 0.1675, 0.5497], ["Ga", 0.3334, 0.4997, 0.5491], ["Ga", 0.5006, 0.8341, 0.5491], ["Ga", 0.4999, 0.3339, 0.5494], ["Ga", 0.6663, 0.6665, 0.5491], ["Ga", 0.8334, 1.0, 0.5492], ["Ga", 0.6669, 0.1675, 0.5491], ["Ga", 0.8333, 0.5004, 0.5489], ["Ga", 0.9998, 0.8338, 0.549], ["Ga", 0.0005, 0.3339, 0.5498], ["N", 0.0, 0.5, 0.5352], ["N", 0.1667, 0.8333, 0.5352], ["N", 0.0, 0.0, 0.5352], ["N", 0.1667, 0.3333, 0.5352], ["N", 0.3333, 0.6667, 0.5352], ["N", 0.3333, 0.1667, 0.5352], ["N", 0.5, 0.5, 0.5352], ["N", 0.6667, 0.8333, 0.5352], ["N", 0.5, 0.0, 0.5352], ["N", 0.6667, 0.3333, 0.5352], ["N", 0.8333, 0.6667, 0.5352], ["N", 0.8333, 0.1667, 0.5352], ["Ga", 0.0, 0.5, 0.493], ["Ga", 0.1667, 0.8333, 0.493], ["Ga", 0.0, 0.0, 0.493], ["Ga", 0.1667, 0.3333, 0.493], ["Ga", 0.3333, 0.6667, 0.493], ["Ga", 0.3333, 0.1667, 0.493], ["Ga", 0.5, 0.5, 0.493], ["Ga", 0.6667, 0.8333, 0.493], ["Ga", 0.5, 0.0, 0.493], ["Ga", 0.6667, 0.3333, 0.493], ["Ga", 0.8333, 0.6667, 0.493], ["Ga", 0.8333, 0.1667, 0.493], ["N", 0.1667, 0.6667, 0.4792], ["N", 0.3333, 1.0, 0.4792], ["N", 0.1667, 0.1667, 0.4792], ["N", 0.3333, 0.5, 0.4792], ["N", 0.5, 0.8333, 0.4792], ["N", 0.5, 0.3333, 0.4792], ["N", 0.6667, 0.6667, 0.4792], ["N", 0.8333, 1.0, 0.4792], ["N", 0.6667, 0.1667, 0.4792], ["N", 0.8333, 0.5, 0.4792], ["N", 0.0, 0.8333, 0.4792], ["N", 1.0, 0.3333, 0.4792], ["Ga", 0.1667, 0.6667, 0.437], ["Ga", 0.3333, 1.0, 0.437], ["Ga", 0.1667, 0.1667, 0.437], ["Ga", 0.3333, 0.5, 0.437], ["Ga", 0.5, 0.8333, 0.437], ["Ga", 0.5, 0.3333, 0.437], ["Ga", 0.6667, 0.6667, 0.437], ["Ga", 0.8333, 1.0, 0.437], ["Ga", 0.6667, 0.1667, 0.437], ["Ga", 0.8333, 0.5, 0.437], ["Ga", 0.0, 0.8333, 0.437], ["Ga", 1.0, 0.3333, 0.437], ["N", 0.0, 0.5, 0.4232], ["N", 0.1667, 0.8333, 0.4232], ["N", 0.0, 0.0, 0.4232], ["N", 0.1667, 0.3333, 0.4232], ["N", 0.3333, 0.6667, 0.4232], ["N", 0.3333, 0.1667, 0.4232], ["N", 0.5, 0.5, 0.4232], ["N", 0.6667, 0.8333, 0.4232], ["N", 0.5, 0.0, 0.4232], ["N", 0.6667, 0.3333, 0.4232], ["N", 0.8333, 0.6667, 0.4232], ["N", 0.8333, 0.1667, 0.4232], ["Ga", 0.0, 0.5, 0.381], ["Ga", 0.1667, 0.8333, 0.381], ["Ga", 0.0, 0.0, 0.381], ["Ga", 0.1667, 0.3333, 0.381], ["Ga", 0.3333, 0.6667, 0.381], ["Ga", 0.3333, 0.1667, 0.381], ["Ga", 0.5, 0.5, 0.381], ["Ga", 0.6667, 0.8333, 0.381], ["Ga", 0.5, 0.0, 0.381], ["Ga", 0.6667, 0.3333, 0.381], ["Ga", 0.8333, 0.6667, 0.381], ["Ga", 0.8333, 0.1667, 0.381], ["N", 0.1667, 0.6667, 0.3672], ["N", 0.3333, 1.0, 0.3672], ["N", 0.1667, 0.1667, 0.3672], ["N", 0.3333, 0.5, 0.3672], ["N", 0.5, 0.8333, 0.3672], ["N", 0.5, 0.3333, 0.3672], ["N", 0.6667, 0.6667, 0.3672], ["N", 0.8333, 1.0, 0.3672], ["N", 0.6667, 0.1667, 0.3672], ["N", 0.8333, 0.5, 0.3672], ["N", 0.0, 0.8333, 0.3672], ["N", 1.0, 0.3333, 0.3672], ["H", 0.3333, 1.0, 0.3452], ["H", 0.1667, 0.1667, 0.3452], ["H", 0.3333, 0.5, 0.3452], ["H", 0.5, 0.8333, 0.3452], ["H", 0.6667, 0.6667, 0.3452], ["H", 0.6667, 0.1667, 0.3452], ["H", 0.8333, 0.5, 0.3452], ["H", 0.0, 0.8333, 0.3452], ["H", 1.0, 0.3333, 0.3452], ["Ga", 0.0007, 0.4998, 0.9982], ["Ga", 0.1642, 0.8306, 0.9993], ["Ga", 0.9991, 0.9994, 0.9996], ["Ga", 0.1665, 0.3329, 0.9994], ["Ga", 0.3325, 0.6668, 0.998], ["Ga", 0.3339, 0.1655, 0.0017], ["Ga", 0.4982, 0.4996, 0.002], ["Ga", 0.6667, 0.8313, 0.0017], ["Ga", 0.4976, 0.9979, 0.9992], ["Ga", 0.6654, 0.3333, 0.0024], ["Ga", 0.8308, 0.666, 0.0005], ["Ga", 0.8307, 0.1636, 0.9997], ["N", 0.1668, 0.6659, 0.0135], ["N", 0.332, 0.9973, 0.0137], ["N", 0.1658, 0.1653, 0.0137], ["N", 0.3321, 0.501, 0.0138], ["N", 0.4995, 0.8329, 0.0132], ["N", 0.498, 0.333, 0.0153], ["N", 0.6655, 0.6652, 0.015], ["N", 0.8329, 0.999, 0.0141], ["N", 0.6645, 0.164, 0.0138], ["N", 0.8343, 0.5005, 0.0135], ["N", 0.998, 0.833, 0.0135], ["N", 0.9971, 0.3311, 0.0128], ["Ga", 0.1669, 0.6665, 0.0553], ["Ga", 0.3332, 0.9991, 0.0558], ["Ga", 0.1663, 0.1667, 0.0558], ["Ga", 0.3328, 0.5005, 0.0557], ["Ga", 0.4992, 0.8329, 0.0555], ["Ga", 0.4996, 0.3333, 0.0568], ["Ga", 0.6669, 0.6665, 0.0566], ["Ga", 0.8337, 0.0002, 0.056], ["Ga", 0.6663, 0.1655, 0.0559], ["Ga", 0.8346, 0.5006, 0.0558], ["Ga", 0.0002, 0.8337, 0.0557], ["Ga", 0.9997, 0.3334, 0.0553], ["N", 0.0, 0.5, 0.0698], ["N", 0.1667, 0.8333, 0.0698], ["N", 0.0, 0.0, 0.0698], ["N", 0.1667, 0.3333, 0.0698], ["N", 0.3333, 0.6667, 0.0698], ["N", 0.3333, 0.1667, 0.0698], ["N", 0.5, 0.5, 0.0698], ["N", 0.6667, 0.8333, 0.0698], ["N", 0.5, 0.0, 0.0698], ["N", 0.6667, 0.3333, 0.0698], ["N", 0.8333, 0.6667, 0.0698], ["N", 0.8333, 0.1667, 0.0698], ["Ga", 0.0, 0.5, 0.112], ["Ga", 0.1667, 0.8333, 0.112], ["Ga", 0.0, 0.0, 0.112], ["Ga", 0.1667, 0.3333, 0.112], ["Ga", 0.3333, 0.6667, 0.112], ["Ga", 0.3333, 0.1667, 0.112], ["Ga", 0.5, 0.5, 0.112], ["Ga", 0.6667, 0.8333, 0.112], ["Ga", 0.5, 0.0, 0.112], ["Ga", 0.6667, 0.3333, 0.112], ["Ga", 0.8333, 0.6667, 0.112], ["Ga", 0.8333, 0.1667, 0.112], ["N", 0.1667, 0.6667, 0.1258], ["N", 0.3333, 1.0, 0.1258], ["N", 0.1667, 0.1667, 0.1258], ["N", 0.3333, 0.5, 0.1258], ["N", 0.5, 0.8333, 0.1258], ["N", 0.5, 0.3333, 0.1258], ["N", 0.6667, 0.6667, 0.1258], ["N", 0.8333, 1.0, 0.1258], ["N", 0.6667, 0.1667, 0.1258], ["N", 0.8333, 0.5, 0.1258], ["N", 0.0, 0.8333, 0.1258], ["N", 1.0, 0.3333, 0.1258], ["Ga", 0.1667, 0.6667, 0.168], ["Ga", 0.3333, 1.0, 0.168], ["Ga", 0.1667, 0.1667, 0.168], ["Ga", 0.3333, 0.5, 0.168], ["Ga", 0.5, 0.8333, 0.168], ["Ga", 0.5, 0.3333, 0.168], ["Ga", 0.6667, 0.6667, 0.168], ["Ga", 0.8333, 1.0, 0.168], ["Ga", 0.6667, 0.1667, 0.168], ["Ga", 0.8333, 0.5, 0.168], ["Ga", 0.0, 0.8333, 0.168], ["Ga", 1.0, 0.3333, 0.168], ["N", 0.0, 0.5, 0.1818], ["N", 0.1667, 0.8333, 0.1818], ["N", 0.0, 0.0, 0.1818], ["N", 0.1667, 0.3333, 0.1818], ["N", 0.3333, 0.6667, 0.1818], ["N", 0.3333, 0.1667, 0.1818], ["N", 0.5, 0.5, 0.1818], ["N", 0.6667, 0.8333, 0.1818], ["N", 0.5, 0.0, 0.1818], ["N", 0.6667, 0.3333, 0.1818], ["N", 0.8333, 0.6667, 0.1818], ["N", 0.8333, 0.1667, 0.1818], ["Ga", 0.0, 0.5, 0.224], ["Ga", 0.1667, 0.8333, 0.224], ["Ga", 0.0, 0.0, 0.224], ["Ga", 0.1667, 0.3333, 0.224], ["Ga", 0.3333, 0.6667, 0.224], ["Ga", 0.3333, 0.1667, 0.224], ["Ga", 0.5, 0.5, 0.224], ["Ga", 0.6667, 0.8333, 0.224], ["Ga", 0.5, 0.0, 0.224], ["Ga", 0.6667, 0.3333, 0.224], ["Ga", 0.8333, 0.6667, 0.224], ["Ga", 0.8333, 0.1667, 0.224], ["N", 0.1667, 0.6667, 0.2378], ["N", 0.3333, 1.0, 0.2378], ["N", 0.1667, 0.1667, 0.2378], ["N", 0.3333, 0.5, 0.2378], ["N", 0.5, 0.8333, 0.2378], ["N", 0.5, 0.3333, 0.2378], ["N", 0.6667, 0.6667, 0.2378], ["N", 0.8333, 1.0, 0.2378], ["N", 0.6667, 0.1667, 0.2378], ["N", 0.8333, 0.5, 0.2378], ["N", 0.0, 0.8333, 0.2378], ["N", 1.0, 0.3333, 0.2378], ["H", 0.3333, 1.0, 0.2598], ["H", 0.1667, 0.1667, 0.2598], ["H", 0.3333, 0.5, 0.2598], ["H", 0.5, 0.8333, 0.2598], ["H", 0.6667, 0.6667, 0.2598], ["H", 0.6667, 0.1667, 0.2598], ["H", 0.8333, 0.5, 0.2598], ["H", 0.0, 0.8333, 0.2598], ["H", 1.0, 0.3333, 0.2598], ["O", 0.5193, 0.6547, 0.6935], ["O", 0.5013, 0.0135, 0.8013], ["O", 0.2592, 0.339, 0.8062], ["O", 0.3401, 0.6706, 0.9583], ["Ti", 0.9968, 0.2894, 0.8874], ["O", 0.4949, 0.4035, 0.7528], ["O", 0.1533, 0.8374, 0.9599], ["O", 0.837, 0.2603, 0.7506], ["O", 0.476, 0.2376, 0.7003], ["O", 0.7036, 0.5381, 0.8611], ["O", 0.6405, 0.3157, 0.9631], ["Zn", 0.3406, 0.0032, 0.6602], ["Ti", 0.3732, 0.0428, 0.8155], ["O", 0.5782, 0.6961, 0.8581], ["Ti", 0.9344, 0.4507, 0.7628], ["O", 0.7199, 0.3816, 0.8061], ["Ti", 0.5117, 0.3411, 0.9415], ["Zn", 0.7254, 0.2366, 0.6638], ["O", 0.9736, 0.2289, 0.6998], ["Ti", 0.6743, 0.6666, 0.9394], ["O", 0.7953, 0.9876, 0.7378], ["Ti", 0.4695, 0.5312, 0.7283], ["O", 0.3643, 0.5574, 0.7544], ["O", 0.6743, 0.8303, 0.8052], ["Ti", 0.842, 0.0118, 0.9375], ["O", 0.665, 0.6757, 0.7423], ["O", 0.9554, 0.1374, 0.9121], ["O", 0.8301, 0.6763, 0.6447], ["O", 0.9149, 0.631, 0.9049], ["O", 0.3409, 0.6874, 0.8006], ["O", 0.4995, 0.5097, 0.6467], ["O", 0.0207, 0.7078, 0.6904], ["O", 0.6646, 0.8187, 0.6452], ["O", 0.3281, 0.8995, 0.6966], ["O", 0.5828, 0.2537, 0.9123], ["O", 0.7279, 0.0106, 0.8583], ["O", 0.1408, 0.0241, 0.6951], ["Ti", 0.6868, 0.8548, 0.8834], ["Zn", 0.1798, 0.1885, 0.9422], ["Zn", 0.6649, 0.384, 0.7147], ["O", 0.2152, 0.5781, 0.6921], ["Zn", 0.4231, 0.4854, 0.7882], ["O", 0.5811, 0.5343, 0.8117], ["O", 0.0516, 0.2267, 0.8557], ["Ti", 0.2162, 0.9333, 0.8691], ["O", 0.1754, 0.1783, 0.7522], ["O", 0.8071, 0.8281, 0.9119], ["O", 0.8618, 0.7226, 0.8052], ["Zn", 0.903, 0.0479, 0.8365], ["Zn", 0.1749, 0.5017, 0.9421], ["O", 0.1514, 0.8717, 0.6445], ["O", 0.3443, 0.1731, 0.9613], ["O", 0.5278, 0.501, 0.962], ["O", 0.4559, 0.2449, 0.805], ["Zn", 0.6835, 0.152, 0.8629], ["Zn", 0.3136, 0.9846, 0.9423], ["Ti", 0.9336, 0.7831, 0.8846], ["Ti", 0.3257, 0.5216, 0.6682], ["Ti", 0.5512, 0.5427, 0.8804], ["Ti", 0.5805, 0.3136, 0.7719], ["Zn", 0.0232, 0.4226, 0.6991], ["O", 0.9507, 0.8398, 0.7502], ["O", 0.5114, 0.0138, 0.6443], ["O", 0.8219, 0.6708, 0.9602], ["Ti", 0.8132, 0.8374, 0.7292], ["O", 0.4864, 0.9897, 0.9583], ["O", 0.3561, 0.2733, 0.9139], ["O", 0.3495, 0.0204, 0.9007], ["Ti", 0.1958, 0.7249, 0.7085], ["O", 0.8362, 0.8269, 0.69], ["O", 0.0147, 0.5155, 0.959], ["O", 0.5456, 0.1725, 0.7507], ["O", 0.181, 0.3598, 0.6477], ["Ti", 0.6637, 0.6715, 0.6696], ["Ti", 0.2265, 0.6157, 0.772], ["Ti", 0.8753, 0.5582, 0.6689], ["O", 0.3408, 0.401, 0.7022], ["O", 0.6569, 0.9523, 0.914], ["Zn", 0.7768, 0.4436, 0.8935], ["O", 0.2724, 0.1089, 0.855], ["Zn", 0.9964, 0.6689, 0.9433], ["O", 0.178, 0.3415, 0.9603], ["O", 0.9959, 0.0938, 0.7994], ["O", 0.1329, 0.436, 0.9027], ["O", 0.6759, 0.3597, 0.6444], ["Zn", 0.6378, 0.9613, 0.6618], ["O", 0.7635, 0.4631, 0.7535], ["O", 0.5643, 0.2275, 0.8561], ["O", 0.349, 0.1704, 0.6446], ["O", 0.9993, 0.0128, 0.6455], ["O", 0.5461, 0.6724, 0.9097], ["O", 0.3369, 0.915, 0.8463], ["Zn", 0.0512, 0.7522, 0.8113], ["Zn", 0.2381, 0.2695, 0.845], ["Zn", 0.0079, 0.1806, 0.6613], ["O", 0.0335, 0.5397, 0.7326], ["Zn", 0.802, 0.6465, 0.7673], ["O", 0.0829, 0.918, 0.9], ["Ti", 0.1171, 0.2536, 0.7806], ["O", 0.6727, 0.8175, 0.9612], ["O", 0.088, 0.4052, 0.7737], ["Ti", 0.6037, 0.387, 0.8309], ["Zn", 0.5183, 0.8545, 0.8035], ["O", 0.9779, 0.5205, 0.6445], ["O", 0.3522, 0.6521, 0.6433], ["O", 0.0496, 0.6053, 0.7876], ["O", 0.8385, 0.3116, 0.8829], ["Ti", 0.8137, 0.1439, 0.7219], ["Ti", 0.0318, 0.8957, 0.6712], ["Zn", 0.2774, 0.2049, 0.7141], ["Zn", 0.4799, 0.069, 0.7144], ["O", 0.6923, 0.5398, 0.6891], ["Ti", 0.4271, 0.202, 0.8865], ["O", 0.7945, 0.1268, 0.9598], ["O", 0.1986, 0.945, 0.7979], ["Zn", 0.5025, 0.8212, 0.9409], ["O", 0.6305, 0.5028, 0.9147], ["O", 0.9921, 0.0266, 0.9598], ["O", 0.2691, 0.7536, 0.7447], ["O", 0.8285, 0.3935, 0.6924], ["O", 0.8248, 0.1527, 0.645], ["O", 0.6577, 0.082, 0.6971], ["Ti", 0.7157, 0.7215, 0.8247], ["O", 0.4306, 0.3778, 0.8628], ["Zn", 0.649, 0.1591, 0.9417], ["Zn", 0.0858, 0.9928, 0.7734], ["Zn", 0.498, 0.3338, 0.6626], ["O", 0.049, 0.7838, 0.8536], ["O", 0.8397, 0.8544, 0.8569]]}, "structure_after_r2scan": {"lattice_angstrom": [[9.567, 5.524, 0.0], [-9.567, 5.524, 0.0], [0.0, 0.0, 46.372]], "sites_fractional": [["Ga", 0.999, 0.5024, 0.6056], ["Ga", 0.1651, 0.8374, 0.6057], ["Ga", 0.0002, 0.0014, 0.6054], ["Ga", 0.1709, 0.3389, 0.6062], ["Ga", 0.3369, 0.6694, 0.6046], ["Ga", 0.3339, 0.1679, 0.6054], ["Ga", 0.5001, 0.5021, 0.6052], ["Ga", 0.668, 0.8325, 0.6051], ["Ga", 0.5024, 0.0047, 0.6052], ["Ga", 0.6681, 0.3386, 0.6046], ["Ga", 0.834, 0.6681, 0.6044], ["Ga", 0.8324, 0.1665, 0.605], ["N", 0.1682, 0.6701, 0.5926], ["N", 0.3339, 0.0005, 0.5912], ["N", 0.1666, 0.17, 0.592], ["N", 0.3345, 0.5015, 0.5908], ["N", 0.503, 0.837, 0.5916], ["N", 0.5002, 0.3365, 0.5911], ["N", 0.6667, 0.6667, 0.5911], ["N", 0.8334, 0.0002, 0.5913], ["N", 0.6687, 0.1712, 0.5911], ["N", 0.8352, 0.5035, 0.5905], ["N", 0.9992, 0.8355, 0.5911], ["N", 0.0018, 0.3358, 0.5925], ["Ga", 0.1668, 0.6674, 0.5498], ["Ga", 0.3335, 0.0, 0.5493], ["Ga", 0.1668, 0.1674, 0.5497], ["Ga", 0.3334, 0.4996, 0.549], ["Ga", 0.5006, 0.8342, 0.5494], ["Ga", 0.5, 0.3338, 0.5493], ["Ga", 0.6665, 0.6665, 0.5491], ["Ga", 0.8334, 0.9999, 0.5493], ["Ga", 0.6669, 0.1673, 0.5492], ["Ga", 0.8335, 0.5004, 0.5489], ["Ga", 1.0, 0.8338, 0.5491], ["Ga", 0.0005, 0.3337, 0.5497], ["N", 0.0, 0.5, 0.5352], ["N", 0.1667, 0.8333, 0.5352], ["N", 0.0, 0.0, 0.5352], ["N", 0.1667, 0.3333, 0.5352], ["N", 0.3333, 0.6667, 0.5352], ["N", 0.3333, 0.1667, 0.5352], ["N", 0.5, 0.5, 0.5352], ["N", 0.6667, 0.8333, 0.5352], ["N", 0.5, 0.0, 0.5352], ["N", 0.6667, 0.3333, 0.5352], ["N", 0.8333, 0.6667, 0.5352], ["N", 0.8333, 0.1667, 0.5352], ["Ga", 0.0, 0.5, 0.493], ["Ga", 0.1667, 0.8333, 0.493], ["Ga", 0.0, 0.0, 0.493], ["Ga", 0.1667, 0.3333, 0.493], ["Ga", 0.3333, 0.6667, 0.493], ["Ga", 0.3333, 0.1667, 0.493], ["Ga", 0.5, 0.5, 0.493], ["Ga", 0.6667, 0.8333, 0.493], ["Ga", 0.5, 0.0, 0.493], ["Ga", 0.6667, 0.3333, 0.493], ["Ga", 0.8333, 0.6667, 0.493], ["Ga", 0.8333, 0.1667, 0.493], ["N", 0.1667, 0.6667, 0.4792], ["N", 0.3333, 1.0, 0.4792], ["N", 0.1667, 0.1667, 0.4792], ["N", 0.3333, 0.5, 0.4792], ["N", 0.5, 0.8333, 0.4792], ["N", 0.5, 0.3333, 0.4792], ["N", 0.6667, 0.6667, 0.4792], ["N", 0.8333, 1.0, 0.4792], ["N", 0.6667, 0.1667, 0.4792], ["N", 0.8333, 0.5, 0.4792], ["N", 0.0, 0.8333, 0.4792], ["N", 1.0, 0.3333, 0.4792], ["Ga", 0.1667, 0.6667, 0.437], ["Ga", 0.3333, 1.0, 0.437], ["Ga", 0.1667, 0.1667, 0.437], ["Ga", 0.3333, 0.5, 0.437], ["Ga", 0.5, 0.8333, 0.437], ["Ga", 0.5, 0.3333, 0.437], ["Ga", 0.6667, 0.6667, 0.437], ["Ga", 0.8333, 1.0, 0.437], ["Ga", 0.6667, 0.1667, 0.437], ["Ga", 0.8333, 0.5, 0.437], ["Ga", 0.0, 0.8333, 0.437], ["Ga", 1.0, 0.3333, 0.437], ["N", 0.0, 0.5, 0.4232], ["N", 0.1667, 0.8333, 0.4232], ["N", 0.0, 0.0, 0.4232], ["N", 0.1667, 0.3333, 0.4232], ["N", 0.3333, 0.6667, 0.4232], ["N", 0.3333, 0.1667, 0.4232], ["N", 0.5, 0.5, 0.4232], ["N", 0.6667, 0.8333, 0.4232], ["N", 0.5, 0.0, 0.4232], ["N", 0.6667, 0.3333, 0.4232], ["N", 0.8333, 0.6667, 0.4232], ["N", 0.8333, 0.1667, 0.4232], ["Ga", 0.0, 0.5, 0.381], ["Ga", 0.1667, 0.8333, 0.381], ["Ga", 0.0, 0.0, 0.381], ["Ga", 0.1667, 0.3333, 0.381], ["Ga", 0.3333, 0.6667, 0.381], ["Ga", 0.3333, 0.1667, 0.381], ["Ga", 0.5, 0.5, 0.381], ["Ga", 0.6667, 0.8333, 0.381], ["Ga", 0.5, 0.0, 0.381], ["Ga", 0.6667, 0.3333, 0.381], ["Ga", 0.8333, 0.6667, 0.381], ["Ga", 0.8333, 0.1667, 0.381], ["N", 0.1667, 0.6667, 0.3672], ["N", 0.3333, 1.0, 0.3672], ["N", 0.1667, 0.1667, 0.3672], ["N", 0.3333, 0.5, 0.3672], ["N", 0.5, 0.8333, 0.3672], ["N", 0.5, 0.3333, 0.3672], ["N", 0.6667, 0.6667, 0.3672], ["N", 0.8333, 1.0, 0.3672], ["N", 0.6667, 0.1667, 0.3672], ["N", 0.8333, 0.5, 0.3672], ["N", 0.0, 0.8333, 0.3672], ["N", 1.0, 0.3333, 0.3672], ["H", 0.3333, 1.0, 0.3452], ["H", 0.1667, 0.1667, 0.3452], ["H", 0.3333, 0.5, 0.3452], ["H", 0.5, 0.8333, 0.3452], ["H", 0.6667, 0.6667, 0.3452], ["H", 0.6667, 0.1667, 0.3452], ["H", 0.8333, 0.5, 0.3452], ["H", 0.0, 0.8333, 0.3452], ["H", 1.0, 0.3333, 0.3452], ["Ga", 0.0017, 0.4993, 0.9981], ["Ga", 0.1647, 0.8302, 0.9992], ["Ga", 0.9995, 0.9992, 0.9995], ["Ga", 0.1672, 0.3322, 0.9992], ["Ga", 0.3332, 0.6665, 0.9977], ["Ga", 0.3344, 0.1651, 0.0015], ["Ga", 0.4988, 0.499, 0.0016], ["Ga", 0.6674, 0.8305, 0.0013], ["Ga", 0.4984, 0.9975, 0.9991], ["Ga", 0.666, 0.333, 0.0022], ["Ga", 0.8317, 0.6657, 0.0003], ["Ga", 0.8311, 0.163, 0.9995], ["N", 0.1677, 0.6657, 0.0133], ["N", 0.3327, 0.997, 0.0136], ["N", 0.1665, 0.1648, 0.0136], ["N", 0.3329, 0.5008, 0.0135], ["N", 0.5004, 0.8325, 0.013], ["N", 0.4988, 0.3328, 0.0151], ["N", 0.6662, 0.6646, 0.0147], ["N", 0.8331, 0.9985, 0.0139], ["N", 0.6652, 0.1638, 0.0136], ["N", 0.8351, 0.5002, 0.0133], ["N", 0.9987, 0.8328, 0.0134], ["N", 0.9978, 0.3304, 0.0127], ["Ga", 0.1671, 0.6665, 0.0553], ["Ga", 0.3332, 0.9991, 0.0558], ["Ga", 0.1664, 0.1667, 0.0558], ["Ga", 0.3329, 0.5006, 0.0556], ["Ga", 0.4993, 0.8328, 0.0555], ["Ga", 0.4996, 0.3334, 0.0567], ["Ga", 0.6669, 0.6664, 0.0565], ["Ga", 0.8337, 0.0001, 0.056], ["Ga", 0.6664, 0.1656, 0.0559], ["Ga", 0.8346, 0.5006, 0.0557], ["Ga", 0.0002, 0.8336, 0.0556], ["Ga", 0.9997, 0.3333, 0.0552], ["N", 0.0, 0.5, 0.0698], ["N", 0.1667, 0.8333, 0.0698], ["N", 0.0, 0.0, 0.0698], ["N", 0.1667, 0.3333, 0.0698], ["N", 0.3333, 0.6667, 0.0698], ["N", 0.3333, 0.1667, 0.0698], ["N", 0.5, 0.5, 0.0698], ["N", 0.6667, 0.8333, 0.0698], ["N", 0.5, 0.0, 0.0698], ["N", 0.6667, 0.3333, 0.0698], ["N", 0.8333, 0.6667, 0.0698], ["N", 0.8333, 0.1667, 0.0698], ["Ga", 0.0, 0.5, 0.112], ["Ga", 0.1667, 0.8333, 0.112], ["Ga", 0.0, 0.0, 0.112], ["Ga", 0.1667, 0.3333, 0.112], ["Ga", 0.3333, 0.6667, 0.112], ["Ga", 0.3333, 0.1667, 0.112], ["Ga", 0.5, 0.5, 0.112], ["Ga", 0.6667, 0.8333, 0.112], ["Ga", 0.5, 0.0, 0.112], ["Ga", 0.6667, 0.3333, 0.112], ["Ga", 0.8333, 0.6667, 0.112], ["Ga", 0.8333, 0.1667, 0.112], ["N", 0.1667, 0.6667, 0.1258], ["N", 0.3333, 1.0, 0.1258], ["N", 0.1667, 0.1667, 0.1258], ["N", 0.3333, 0.5, 0.1258], ["N", 0.5, 0.8333, 0.1258], ["N", 0.5, 0.3333, 0.1258], ["N", 0.6667, 0.6667, 0.1258], ["N", 0.8333, 1.0, 0.1258], ["N", 0.6667, 0.1667, 0.1258], ["N", 0.8333, 0.5, 0.1258], ["N", 0.0, 0.8333, 0.1258], ["N", 1.0, 0.3333, 0.1258], ["Ga", 0.1667, 0.6667, 0.168], ["Ga", 0.3333, 1.0, 0.168], ["Ga", 0.1667, 0.1667, 0.168], ["Ga", 0.3333, 0.5, 0.168], ["Ga", 0.5, 0.8333, 0.168], ["Ga", 0.5, 0.3333, 0.168], ["Ga", 0.6667, 0.6667, 0.168], ["Ga", 0.8333, 1.0, 0.168], ["Ga", 0.6667, 0.1667, 0.168], ["Ga", 0.8333, 0.5, 0.168], ["Ga", 0.0, 0.8333, 0.168], ["Ga", 1.0, 0.3333, 0.168], ["N", 0.0, 0.5, 0.1818], ["N", 0.1667, 0.8333, 0.1818], ["N", 0.0, 0.0, 0.1818], ["N", 0.1667, 0.3333, 0.1818], ["N", 0.3333, 0.6667, 0.1818], ["N", 0.3333, 0.1667, 0.1818], ["N", 0.5, 0.5, 0.1818], ["N", 0.6667, 0.8333, 0.1818], ["N", 0.5, 0.0, 0.1818], ["N", 0.6667, 0.3333, 0.1818], ["N", 0.8333, 0.6667, 0.1818], ["N", 0.8333, 0.1667, 0.1818], ["Ga", 0.0, 0.5, 0.224], ["Ga", 0.1667, 0.8333, 0.224], ["Ga", 0.0, 0.0, 0.224], ["Ga", 0.1667, 0.3333, 0.224], ["Ga", 0.3333, 0.6667, 0.224], ["Ga", 0.3333, 0.1667, 0.224], ["Ga", 0.5, 0.5, 0.224], ["Ga", 0.6667, 0.8333, 0.224], ["Ga", 0.5, 0.0, 0.224], ["Ga", 0.6667, 0.3333, 0.224], ["Ga", 0.8333, 0.6667, 0.224], ["Ga", 0.8333, 0.1667, 0.224], ["N", 0.1667, 0.6667, 0.2378], ["N", 0.3333, 1.0, 0.2378], ["N", 0.1667, 0.1667, 0.2378], ["N", 0.3333, 0.5, 0.2378], ["N", 0.5, 0.8333, 0.2378], ["N", 0.5, 0.3333, 0.2378], ["N", 0.6667, 0.6667, 0.2378], ["N", 0.8333, 1.0, 0.2378], ["N", 0.6667, 0.1667, 0.2378], ["N", 0.8333, 0.5, 0.2378], ["N", 0.0, 0.8333, 0.2378], ["N", 1.0, 0.3333, 0.2378], ["H", 0.3333, 1.0, 0.2598], ["H", 0.1667, 0.1667, 0.2598], ["H", 0.3333, 0.5, 0.2598], ["H", 0.5, 0.8333, 0.2598], ["H", 0.6667, 0.6667, 0.2598], ["H", 0.6667, 0.1667, 0.2598], ["H", 0.8333, 0.5, 0.2598], ["H", 0.0, 0.8333, 0.2598], ["H", 1.0, 0.3333, 0.2598], ["O", 0.5207, 0.6491, 0.6935], ["O", 0.5004, 0.9961, 0.7991], ["O", 0.2679, 0.3368, 0.8067], ["O", 0.3423, 0.6687, 0.9578], ["Ti", 0.0014, 0.2861, 0.887], ["O", 0.511, 0.3883, 0.7468], ["O", 0.1549, 0.8344, 0.9596], ["O", 0.841, 0.2532, 0.751], ["O", 0.4718, 0.2152, 0.6982], ["O", 0.7032, 0.5257, 0.8608], ["O", 0.6407, 0.3135, 0.9627], ["Zn", 0.3424, 0.0066, 0.662], ["Ti", 0.3768, 0.0303, 0.8144], ["O", 0.5829, 0.6866, 0.857], ["Ti", 0.9373, 0.4413, 0.7628], ["O", 0.7226, 0.3716, 0.8064], ["Ti", 0.5123, 0.3401, 0.9415], ["Zn", 0.7149, 0.2245, 0.6635], ["O", 0.9743, 0.2236, 0.6997], ["Ti", 0.6781, 0.6657, 0.9387], ["O", 0.806, 0.9831, 0.7381], ["Ti", 0.4759, 0.5199, 0.7279], ["O", 0.3663, 0.5356, 0.7539], ["O", 0.6847, 0.8213, 0.8045], ["Ti", 0.8434, 0.0106, 0.9373], ["O", 0.6695, 0.6685, 0.7426], ["O", 0.9591, 0.1358, 0.912], ["O", 0.8313, 0.6706, 0.6448], ["O", 0.9172, 0.6245, 0.9045], ["O", 0.3606, 0.6639, 0.8002], ["O", 0.5009, 0.5071, 0.6462], ["O", 0.0202, 0.6967, 0.6902], ["O", 0.6651, 0.8138, 0.6452], ["O", 0.3266, 0.8875, 0.6971], ["O", 0.5889, 0.2538, 0.9116], ["O", 0.7284, 0.9999, 0.8573], ["O", 0.1426, 0.0156, 0.6948], ["Ti", 0.69, 0.8464, 0.8831], ["Zn", 0.1797, 0.1852, 0.9417], ["Zn", 0.6561, 0.3727, 0.7148], ["O", 0.2124, 0.5681, 0.6916], ["Zn", 0.4202, 0.5191, 0.7955], ["O", 0.5846, 0.5255, 0.8102], ["O", 0.0527, 0.2182, 0.8556], ["Ti", 0.2228, 0.9267, 0.8689], ["O", 0.1872, 0.1702, 0.7521], ["O", 0.8121, 0.8246, 0.9116], ["O", 0.8677, 0.7089, 0.8055], ["Zn", 0.9063, 0.0397, 0.8357], ["Zn", 0.1762, 0.4985, 0.9418], ["O", 0.1551, 0.8685, 0.6448], ["O", 0.3458, 0.1719, 0.9611], ["O", 0.528, 0.4989, 0.9616], ["O", 0.4585, 0.232, 0.8039], ["Zn", 0.6869, 0.1436, 0.8632], ["Zn", 0.315, 0.9822, 0.9421], ["Ti", 0.9407, 0.7795, 0.8845], ["Ti", 0.3271, 0.5153, 0.6679], ["Ti", 0.5539, 0.5343, 0.8797], ["Ti", 0.584, 0.3044, 0.771], ["Zn", 0.0168, 0.4158, 0.6978], ["O", 0.9558, 0.8295, 0.7501], ["O", 0.5162, 0.0171, 0.6451], ["O", 0.8235, 0.6678, 0.9599], ["Ti", 0.8186, 0.8298, 0.7295], ["O", 0.4886, 0.9887, 0.9582], ["O", 0.3596, 0.269, 0.9133], ["O", 0.3563, 0.0141, 0.9004], ["Ti", 0.193, 0.713, 0.7082], ["O", 0.8372, 0.818, 0.6903], ["O", 0.0159, 0.5124, 0.9588], ["O", 0.5539, 0.1637, 0.7501], ["O", 0.1822, 0.355, 0.6474], ["Ti", 0.663, 0.6663, 0.6697], ["Ti", 0.2311, 0.6018, 0.7716], ["Ti", 0.8706, 0.5475, 0.6687], ["O", 0.3485, 0.393, 0.7003], ["O", 0.6614, 0.9485, 0.9135], ["Zn", 0.7795, 0.4368, 0.893], ["O", 0.2752, 0.1, 0.8548], ["Zn", 0.9968, 0.6657, 0.9432], ["O", 0.179, 0.3384, 0.9601], ["O", 0.0082, 0.0882, 0.7992], ["O", 0.1375, 0.4335, 0.9023], ["O", 0.6764, 0.3573, 0.6442], ["Zn", 0.6374, 0.9547, 0.6622], ["O", 0.7718, 0.4567, 0.7545], ["O", 0.5644, 0.216, 0.8554], ["O", 0.348, 0.169, 0.6441], ["O", 0.9993, 0.0069, 0.6456], ["O", 0.5527, 0.6734, 0.9085], ["O", 0.3415, 0.9066, 0.8455], ["Zn", 0.058, 0.7421, 0.8112], ["Zn", 0.2377, 0.2577, 0.8448], ["Zn", 0.0077, 0.1756, 0.6611], ["O", 0.0331, 0.5313, 0.7324], ["Zn", 0.8034, 0.6376, 0.7674], ["O", 0.0901, 0.9142, 0.9], ["Ti", 0.1312, 0.2489, 0.7803], ["O", 0.6736, 0.8143, 0.9608], ["O", 0.0964, 0.3962, 0.7724], ["Ti", 0.6022, 0.3742, 0.8299], ["Zn", 0.5289, 0.8465, 0.8032], ["O", 0.975, 0.5098, 0.6448], ["O", 0.3538, 0.6478, 0.6434], ["O", 0.0642, 0.5961, 0.7883], ["O", 0.842, 0.3049, 0.8823], ["Ti", 0.817, 0.1361, 0.7222], ["Ti", 0.0323, 0.8882, 0.6709], ["Zn", 0.2843, 0.1969, 0.7133], ["Zn", 0.4827, 0.0543, 0.7149], ["O", 0.6874, 0.5294, 0.6887], ["Ti", 0.4318, 0.1957, 0.8863], ["O", 0.7957, 0.1252, 0.9595], ["O", 0.2026, 0.9342, 0.7972], ["Zn", 0.5053, 0.8208, 0.9406], ["O", 0.6314, 0.5005, 0.9147], ["O", 0.9923, 0.0235, 0.9597], ["O", 0.2732, 0.7363, 0.7448], ["O", 0.8215, 0.383, 0.6924], ["O", 0.8244, 0.149, 0.645], ["O", 0.6603, 0.0702, 0.6976], ["Ti", 0.7229, 0.7108, 0.8245], ["O", 0.4317, 0.3696, 0.8621], ["Zn", 0.6512, 0.1582, 0.9414], ["Zn", 0.0908, 0.9852, 0.7729], ["Zn", 0.4973, 0.331, 0.6625], ["O", 0.0555, 0.7788, 0.8536], ["O", 0.8439, 0.8459, 0.8568]]}, "definitions": "The barrier for holes is the channel's valence edge less the insulator's, and that for electrons is the insulator's conduction edge less the channel's. By our own rule, the glass's valence edge passes over one filled level for every 20 anions, which in oxides usually puts it 0.2 to 0.7 eV under the highest, and with nitrogen can put it further. Its conduction edge passes over up to as many empty levels that are spread over fewer than ten atoms.", "run_times": ["r²SCAN and HSE06 on the channel's crystal (4 atoms): 11 s on 16 vCPUs (Intel Xeon).", "melt, quench and vibrations of the glass with PET-MAD, 6 runs (115 atoms): 2,276 to 3,147 s each on 4 vCPUs (AMD EPYC).", "r²SCAN relaxation of the glass in the DFT code, 6 runs (115 atoms): 285 to 706 s each on 16 vCPUs (AMD EPYC, Intel Xeon).", "levels of the glass in the DFT code, once with HSE06 and twice with dielectric-dependent PBE0, 6 runs (115 atoms): 351 to 687 s each on 16 vCPUs (AMD EPYC, Intel Xeon).", "melt and quench of the insulator on the channel with PET-MAD, 10 runs (297 atoms): 748 to 1,887 s each on 16 vCPUs (AMD EPYC, Intel Xeon).", "r²SCAN relaxation of the stack in the DFT code, 10 runs (387 atoms): 408 to 1,286 s each on 16 vCPUs (Intel Xeon)."]}